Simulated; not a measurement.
{"formula": "Ce2CoSi3", "space_group": "P6/mmm", "property": "magnetic moments under pressure", "method": {"name": "r²SCAN, from cells of slightly less and more volume with the shape and atoms relaxed, at 0 K", "program": "dft", "known_error": "In our tests of r²SCAN on three strongly magnetic metals, the net moment's fall with pressure was within 12% of the measured one in two of them, but three times too small in YFe₂, and in 29 crystals whose d ln m/d ln V was 1 or more, another meta-GGA found no magnetic order in half, and typically differed by a factor of two in the rest."}, "notes": ["The remaining notes are on the crystal's structure and ground state.", "r²SCAN leaves the 4f electron of trivalent Ce at the Fermi level, which can make an insulator a metal. A partly filled 4f shell has several states in r²SCAN, and a calculation can end in one that is up to 0.1 eV per atom above the lowest.", "r²SCAN can give a metal moments that are too large, or that the real one lacks, and can choose the wrong order."], "caution": "Some of these results are doubtful; see the notes after them.", "values": {"log_moment_slope_with_log_volume": 3.43, "hydrostatic_bulk_modulus_GPa": 85.2}, "structure": {"cell": {"a": 8.032, "c": 4.201}, "sites": [["Ce", "1a", 0, 0, 0], ["Ce", "3f", 0.5, 0, 0], ["Co", "2d", "1/3", "2/3", 0.5], ["Si", "6m", 0.1709, 0.3418, 0.5]], "relaxed_in": "r²SCAN", "starting_structure": "a measured one from the Crystallography Open Database"}, "ground_state": {"method": "r²SCAN", "program": "dft", "energy_above_hull_meV_per_atom": 0, "magnetic_order": "ferrimagnetic", "kind_of_order_is_decided_in_this_method": false}, "notes_on_the_results": {"notes": ["With 2% less and more volume (steps of 0.02 in ln V), and the shape and atoms relaxed, in the same magnetic order, the pressure changes by +1.77 and −1.64 GPa, which is a bulk modulus of 85.2 GPa. Each 1% of volume changes a by 0.25% and c by 0.50%.", "The integral of the spin density's size, which is 0.44 μB per atom, changes by −7.06% when squeezed and by +6.67% when stretched, so d ln m/d ln V is 3.43. The net moment changes by +0.001 and −0.005 μB per formula unit.", "Its elastic constants didn't settle whether the structure is mechanically stable, and these results are for it with its symmetry kept.", "The remaining notes are on the crystal's structure and ground state.", "Learned potentials relaxed some other structures of this formula and put them higher, and DFT didn't calculate them, so one may still be lower.", "The magnetic order is undecided, since the lowest states are too close to rank with confidence."]}, "run_times": {"this_property": ["r²SCAN relaxation in a fixed cell, 5 runs (12 atoms, 432 k-points, spin-polarised): from 64 s (1 step) to 1.8 min (3 steps) on 16 vCPUs (AMD EPYC), summing to 7.5 min."]}}